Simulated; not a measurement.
{"formula": "BaMgPdGa2", "space_group": "Imm2", "property": "plasma frequency and Fermi velocity", "method": {"name": "r²SCAN", "program": "The DFT code and BoltzTraP2 26.3.1", "known_error": "In our tests on 28 metals, its plasma frequencies missed the measured ones by 13% in the median and were mostly too high, most of all in the magnets Fe and FeSn, at 1.7 and 2.6 times the measured."}, "notes": ["BoltzTraP2 interpolated the bands from 787 irreducible k-points. The sums over the Fermi surface are at 300 K, without spin–orbit coupling. The plasma frequency is Drude's, unscreened. All electrons are taken to have one mean free path λ, which isn't calculated. Correlations that make electrons heavier are left out."], "structure": {"cell": {"a": 4.469, "b": 4.59, "c": 11.146}, "sites": [["Ba", "2a", 0, 0, 0], ["Mg", "2b", 0, 0.5, 0.2501], ["Pd", "2a", 0, 0, 0.6214], ["Ga", "2a", 0, 0, 0.3868], ["Ga", "2b", 0, 0.5, 0.7481]], "relaxed_in": "r²SCAN", "starting_structure": "a calculated one from the Alexandria database"}, "values": {"plasma_frequency_eV": 4.11, "rms_fermi_velocity_1e5_m_per_s": 6.0, "resistivity_times_mean_free_path_1e-16_ohm_m2": 18.8, "lowest_plasma_frequency_eV": 3.78, "highest_plasma_frequency_eV": 4.44, "resistivity_times_mean_free_path_along_best_axis_1e-16_ohm_m2": 17.0, "resistivity_times_mean_free_path_along_worst_axis_1e-16_ohm_m2": 21.0}, "ground_state": {"method": "r²SCAN", "program": "dft", "energy_above_hull_meV_per_atom": 91, "magnetic_order": "none"}, "notes_on_the_results": {"notes": ["The plasma frequency is 4.44 eV along c, 4.08 along b and 3.78 along a, with a root mean square of 4.11. On their own k-mesh, these sums have 0.41 states per eV and atom at the Fermi level.", "The resistivity times λ is 17.0 × 10⁻¹⁶ Ω m² along c, 19.0 along b and 21.0 along a, with a harmonic mean of 18.8."]}, "run_times": {"this_property": ["r²SCAN single point with band energies, 4 runs (5 atoms, 432 k-points): from 30 s (bands at 132 k-points) to 74 s (bands at 320 k-points) on 4 vCPUs (Intel Xeon), summing to 3.6 min.", "r²SCAN single point with band energies (5 atoms, 432 k-points, bands at 787 k-points): 21 s on 16 vCPUs (Intel Xeon).", "BoltzTraP2, band interpolation and Boltzmann transport, 3 runs (5 atoms, 4 bands): from 5 s (132 irreducible k-points) to 7 s (787 irreducible k-points) on 4 vCPUs (AMD EPYC), summing to 17 s.", "Together these used 21 vCPU-minutes."]}}